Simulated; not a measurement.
{"formula": "C3H3CuN2", "space_group": "P2_1/c", "property": "effective masses", "method": {"name": "r²SCAN+rVV10 without spin–orbit coupling or phonons, as the bare bands' conductivity masses, averaged over each edge's carriers at 300 K", "program": "The DFT code and BoltzTraP2 26.3.1", "known_error": "We have no test on bands as narrow as its holes', whose masses depend strongly on the functional, and whose real carriers often hop as small polarons, while in our tests the electrons' masses of 12 semiconductors were 8% off HSE06's."}, "notes": ["The layers lie in the bc plane.", "A carrier's mass is the harmonic mean over directions.", "The distance to the next band is the least at one k-point, among the states within 0.1 eV of the edge.", "Coordinates of k are in the reciprocal axes of the conventional cell.", "The remaining notes are on the crystal's structure and ground state.", "The gap in r²SCAN+rVV10 is typically 20 to 30% too narrow, by our tests."], "structure": {"cell": {"a": 8.327, "b": 7.955, "c": 7.504, "beta": 117.07}, "sites": [["Cu", "4e", 0.1137, 0.0614, 0.1542], ["C", "4e", 0.0126, 0.1417, 0.8457], ["C", "4e", 0.2914, 0.5557, 0.1773], ["C", "4e", 0.4799, 0.5506, 0.2277], ["N", "4e", 0.0604, 0.2461, 0.2808], ["N", "4e", 0.3686, 0.0475, 0.2309], ["H", "4e", 0.2277, 0.6655, 0.0845], ["H", "4e", 0.2239, 0.0577, 0.595], ["H", "4e", 0.2742, 0.5627, 0.313]], "relaxed_in": "r²SCAN+rVV10", "starting_structure": "a measured one from the Crystallography Open Database"}, "values": {"electron_mass_mₑ": 1.3, "electron_masses_by_direction_mₑ": {"along c": 0.72, "along b": 1.1, "normal to the bc plane": 28}, "electron_mass_within_layers_mₑ": 0.85, "electron_density_of_states_mass_mₑ": 1.9, "effective_density_of_conduction_states_at_300_K_per_cm3": 6.8e+19, "conduction_bottom_at": "Γ", "distance_to_the_next_conduction_band_eV": 0.7, "hole_mass_mₑ": 4.3, "hole_masses_by_direction_mₑ": {"along b": 1.9, "at 12° from c": 7.4, "at 12° from the normal to the bc plane": 24}, "hole_mass_within_layers_mₑ": 3.0, "hole_density_of_states_mass_mₑ": 11, "effective_density_of_valence_states_at_300_K_per_cm3": 8.9e+20, "valence_top_at": "near k = (0.5, 0.38, −0.23)", "distance_to_the_next_valence_band_eV": 0.0}, "ground_state": {"method": "r²SCAN+rVV10", "program": "dft", "energy_above_hull_meV_per_atom": 269, "magnetic_order": "none"}, "notes_on_the_results": {"notes": ["The remaining notes are on the crystal's structure and ground state.", "Its volume ends 8% smaller than in the measured structure from which it began. The calculation leaves out thermal and zero-point expansion."]}, "run_times": {"this_property": ["r²SCAN+rVV10 single point with band energies, 7 runs (36 atoms, 3×3×3 k-mesh): from 5 s (bands at 1 k-point) to 37 s (bands at 279 k-points) on 16 vCPUs (AMD EPYC), summing to 2.6 min.", "BoltzTraP2, band interpolation and Boltzmann transport (36 atoms, 5 bands, 689 irreducible k-points): 14 s on 4 vCPUs (Intel Xeon).", "Together these used 43 vCPU-minutes."]}}